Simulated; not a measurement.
{"formula": "La3Fe2In3", "space_group": "C2/m", "property": "magnetic moments under pressure", "method": {"name": "r²SCAN, from cells of slightly less and more volume with the shape and atoms relaxed, at 0 K", "program": "dft", "known_error": "In our tests of r²SCAN on three strongly magnetic metals, the net moment's fall with pressure was within 12% of the measured one in two of them, but three times too small in YFe₂, and in 29 crystals whose d ln m/d ln V was 1 or more, another meta-GGA found no magnetic order in half, and typically differed by a factor of two in the rest."}, "notes": ["The remaining notes are on the crystal's structure and ground state.", "r²SCAN puts the magnetic metals Cr, Fe and Co too low in energy beside many of their compounds, so one that has been made can seem unstable, most of all where that element is among its competing phases.", "r²SCAN can give a metal moments that are too large, or that the real one lacks, and can choose the wrong order."], "caution": "The crystal's structure or ground state is in some doubt; see the notes after the results.", "structure": {"cell": {"a": 17.679, "b": 4.488, "c": 5.311, "beta": 100.1}, "sites": [["La", "2a", 0, 0, 0], ["La", "4i", 0.1607, 0, 0.5737], ["Fe", "4i", 0.223, 0, 0.0676], ["In", "2d", 0, 0.5, 0.5], ["In", "4i", 0.3619, 0, 0.9343]], "relaxed_in": "r²SCAN", "starting_structure": "a calculated one from the Open Quantum Materials Database"}, "values": {"log_moment_slope_with_log_volume": 0.99, "hydrostatic_bulk_modulus_GPa": 50.3}, "ground_state": {"method": "r²SCAN", "program": "dft", "energy_above_hull_meV_per_atom": 198, "magnetic_order": "antiferromagnetic", "kind_of_order_is_decided_in_this_method": false}, "notes_on_the_results": {"notes": ["With 2% less and more volume (steps of 0.02 in ln V), and the shape and atoms relaxed, in the same magnetic order, the pressure changes by +1.05 and −0.96 GPa, which is a bulk modulus of 50.3 GPa. Each 1% of volume changes a by 0.47%, b by 0.02% and c by 0.52%, and the angles too.", "The integral of the spin density's size, which is 0.83 μB per atom, changes by −2.02% when squeezed and by +1.92% when stretched, so d ln m/d ln V is 0.99.", "The remaining notes are on the crystal's structure and ground state.", "The magnetic order is undecided, since the lowest states are too close to rank with confidence."]}, "run_times": {"this_property": ["r²SCAN relaxation in a fixed cell, 7 runs (16 atoms, 240 k-points, spin-polarised): from 77 s to 2.2 min (both of those: 3 steps) on 16 vCPUs, summing to 13 min."]}}